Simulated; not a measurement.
{"formula": "SrMnF4", "space_group": "I4_1/a", "property": "orbital make-up of the electronic states", "method": {"name": "r²SCAN+U (U = 1.7 eV on Mn), with Löwdin's projections of the states", "program": "our DFT code", "known_error": "In our tests on eleven compounds of Cr to Ni, VASP's U, which acts on other orbitals than our DFT code's, gave the d states 1 to 9 points more of the valence edge, in one made the lowest empty state another band's, and moved the d states' centre up by up to 0.4 eV and the anion's p down by up to 0.6 in the five where those were compared, while another choice of orbitals often changes a share by 10 to 60% of itself."}, "notes": ["Our DFT code projects the states on free atoms' orbitals, made orthogonal by Löwdin's method, and our own script averages over energy, so counts and shares are approximate.", "A shell's centre is the mean energy of the middle 80% of its filled states, over all its element's atoms, and its marks are the means around their 10% and 90% points. Its count includes its share of the bonds, so a formally empty shell has one too.", "What a shell has below the lowest energy that is counted, as in the 2s bands of N, O and F, is left out, so its count can be short.", "Energies are from the valence-band top, and states are counted down to −12 eV. A shell may have gaps between its marks, so its centre is a mean and needn't be a level. Weight in a distant band can pull a mark far out, and the centre too.", "The U lowers the filled states of the shell that it acts on and raises the empty ones, so these figures depend on its size.", "The shares of the highest filled and the lowest empty state are means over any states that are degenerate with them. Those within 0.3 eV can differ, since a flatter band nearby can outweigh that state.", "The empty d shell of Sr is projected on for the shares, and not for the counts.", "The d shell of Sr is wide enough to take in part of the neighbours' states, so its weight in the filled states can be too high.", "The remaining notes are on the crystal's structure and ground state.", "In our tests on five chlorides and bromides, the gap in r²SCAN with a U was up to 1.5 eV too narrow. We have tested no fluoride, whose gap may be several eV too narrow.", "r²SCAN+U can choose the wrong magnetic order, or give one to a crystal that really has none."], "caution": "Some of these results are doubtful; see the notes after them.", "values": {"filled_shells": {"Mn 3d": {"electrons_per_atom": 5.1, "centre_eV": -1.27, "lower_mark_eV": -4.3, "upper_mark_eV": -0.1}, "F 2p": {"electrons_per_atom": 5.8, "centre_eV": -3.36, "lower_mark_eV": -4.4, "upper_mark_eV": -2.1}}, "shares_within_0.3_eV_of_the_valence_band_top_percent": {"Mn 3d": 71, "F 2p": 26, "Sr 4d": 1, "the rest": 2}, "shares_within_0.3_eV_of_the_conduction_band_bottom_percent": {"F 2p": 3, "the rest": 97}, "shares_of_the_highest_filled_state_percent": {"Mn 3d": 69, "F 2p": 29, "the rest": 2}, "shares_of_the_lowest_empty_state_percent": {"F 2p": 2, "the rest": 98}}, "structure": {"origin_choice": 2, "cell": {"a": 5.546, "c": 11.447}, "sites": [["Sr", "4a", 0, 0.25, 0.125], ["Mn", "4b", 0, 0.25, 0.625], ["F", "16f", 0.1912, 0.004, 0.7203]], "relaxed_in": "r²SCAN+U (U = 1.7 eV on Mn)", "starting_structure": "a calculated one from the Alexandria database"}, "ground_state": {"method": "r²SCAN+U", "program": "our DFT code", "energy_above_hull_meV_per_atom": 30, "magnetic_order": "antiferromagnetic"}, "notes_on_the_results": {"notes": ["The rest of the states lies in shells that aren't named, such as most elements' outer s, or in no orbital, as between the atoms. At the conduction-band bottom it is so large that the named shells are a poor description. Most metals' empty p shells aren't projected on, so their neighbours' counts and shares take in part of that weight."]}, "run_times": {"this_property": ["Our DFT code, r²SCAN+U single point with density of states, 2 runs (12 atoms, 5×5×5 k-mesh, 11×11×11 k-mesh for the density of states, spin-polarised): 35 to 47 s each on 16 vCPUs (AMD EPYC).", "Of these, the runs added for the analysis of the shells (methods run: r²SCAN+U) used 13 vCPU-minutes.", "Of these, the runs added for the analysis of the band edges (methods run: r²SCAN+U) used 9.3 vCPU-minutes.", "A calculation may also rest on runs that weren't added for it."]}}